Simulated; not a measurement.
{"formula": "CaSc3", "space_group": "P-6m2", "property": "Bader charges", "method": {"name": "r²SCAN, with Bader's analysis of the density", "program": "our DFT code", "known_error": "In our tests on over 100 crystals, our DFT code's and VASP's mean charges of an element differed by 0.01 e in the median, and by about 0.3 e at most, in perchlorates, where our DFT code's match a calculation with all the electrons."}, "notes": ["A Bader charge is not an oxidation state: in a salt it's usually smaller, and in an alloy it also counts how the atoms share the space.", "Our own script averages the atoms' charges, and gives any maximum of the density on a bond between two like atoms of a non-metal or metalloid to those atoms.", "Electrons between the atoms, as in an electride, count as an atom's unless the density has a maximum there.", "The remaining notes are on the crystal's structure and ground state.", "r²SCAN can give a metal moments that are too large, or that the real one lacks, and can choose the wrong order."], "caution": "Some of these results are doubtful; see the notes after them.", "values": {"mean_charges_e": {"Ca": 0.92, "Sc": null}, "mean_basin_volumes_Å3": {"Ca": 19.6, "Sc": 28.6}, "electrons_outside_the_atoms_per_formula_unit": null}, "structure": {"cell": {"a": 3.396, "c": 11.216}, "sites": [["Ca", "1a", 0, 0, 0], ["Sc", "1b", 0, 0, 0.5], ["Sc", "2h", "1/3", "2/3", 0.272]], "relaxed_in": "r²SCAN", "starting_structure": "a calculated one from the Alexandria database"}, "ground_state": {"method": "r²SCAN", "program": "our DFT code", "energy_above_hull_meV_per_atom": 121, "magnetic_order": "antiferromagnetic"}, "notes_on_the_results": {"notes": ["The density has maxima away from the nuclei, whose 0.76 electrons per formula unit belong to no atom.", "Some are so faint that a small change of the density could remove them. Sc has −0.05 e with them and about −0.31 without, so its charge is not settled.", "The basins leave out 6% of the cell, where the density is under 0.001 electrons per bohr³ or belongs to no atom."]}, "run_times": {"this_property": ["Our DFT code, r²SCAN single point with Bader charges (4 atoms, 2,400 k-points, spin-polarised): 68 s on 16 vCPUs (Intel Xeon)."]}}